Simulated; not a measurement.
{"film": "amorphous In–Ga–Zn oxide (In:Ga:Zn = 3:2:1)", "defect": "one added H", "method": "Plane-wave PAW DFT in VASP 6.6.1, with the potentials In_d, Ga_d_GW, Zn, O and H, at 450 eV, in a periodic amorphous cell of about 72 metal atoms, made self-consistent at the one k-point (¼, ¼, ¼). Each run begins with a rough one in PBEsol, which in a charged cell gives a BRMIX warning, as it starts from neutral atoms. Every run is a single point at a structure that r²SCAN relaxed in our DFT code, in a cell that a learned potential had quenched. A defect's structure is a minimum from a search about one site. It needn't be the lowest there, nor its charge the stable one. The cell has one defect for about 100 O, and a uniform background cancels any charge. Its O are matched to the perfect film's by the least movement, which also names any vacant site, and a distance from the defect is from the nearest of that site and its H. r²SCAN and LAK are meta-GGAs, and HSE06 is a screened hybrid. A shift is a core electron's binding energy, as XPS sees it, less its element's mean in the perfect cell. An initial-state shift has no hole, and is that of the depth of r²SCAN's 1s level, for the metals too. A shift with the hole comes from the cost in total energy of taking an electron from one atom's O 1s, In 3d, Ga 2p or Zn 2p shell and out of the cell, while the valence electrons relax, without spin, and the atoms and the other core electrons are held. That cost less the 1s level's depth is set against its mean over eight O, or two atoms of that metal, drawn at random from the perfect cell, and the difference is added to the initial-state shift. A defect's cell is aligned with the perfect one on the levels of the half of the atoms that lie furthest from the defect. The atoms described are any hydroxyl's O, the nearest metal to any H on metal and, where electrons are trapped, the nearby metal or pair of metals whose spheres gain most s electrons in r²SCAN. Beside an H, those must also match the metals that hold the electrons in our DFT code. If that leaves no O or no metal, the most changed one is added, which is that within 4 Å whose 1s level the defect moves most, up or down. In, Ga and Zn count as bonded to O within 2.65, 2.35 and 2.5 Å, and to H within 2.45, 2.2 and 2.25, and H to O within 1.3.", "film's_making": "The film is modelled by 8 cubic, periodic and stoichiometric cells of 174 atoms, with no surface and no hydrogen of their own. A learned potential cooled each from a melt, at 10 K/ps from 1,900 to 700 K, at no pressure. r²SCAN relaxed the cells to zero pressure, though a cube keeps a shear stress of about 1 GPa, and aged them: it put a vacancy (neutral, and +2) or a proton at each O, or a hydride beside each metal atom, relaxed, undid that and relaxed again, and kept any form that was over 0.04 eV lower with no O–O or metal–metal bond. A wider search can still find lower ones. A sputtered or ALD film isn't made so, and its structure may differ.", "known_errors": "An initial-state shift can have the wrong sign beside a defect: in our first 450 or so defects, r²SCAN's hole added 0.4 to 1.0 eV at a hydroxyl, and took 0.3 to 1.0 eV from a metal with trapped electrons, 0.2 ± 0.1 from a hydride's metal and 0.1 ± 0.2 from an O beside a vacancy. Beside a charged defect that was alone, with no free carriers, the shifts would be roughly 0.2 eV higher for each positive charge and lower for each negative one, which can be 100% of them, and that isn't added. The few drawn atoms leave the zero of the shifts with a hole unsure by about 0.04 eV, or 8% of a shift of 0.5 eV. In five defects' cells, a cutoff of 600 eV or four k-points moved r²SCAN's shifts by at most 0.01 eV, or 2% of their mean size. Between gases, such shifts were within about 5% of those of PySCF with all electrons, though each metal had only two or three gases. No larger cell was tried, and no second code has repeated a film.", "lab_check": "Against hydroxyls' measured O 1s shifts in eight crystalline hydroxides and oxyhydroxides, r²SCAN's were 14% (0.16 eV) off on average, mostly too small, which passes our bar of 25%. LAK's and HSE06's were 12% off. In amorphous InGaZnO₄, ZnGa₂O₄ and ZnAl₂O₄, seven separations of O 1s from a metal's line, less the same in that metal's own oxide, were 92% (0.23 eV) off in r²SCAN, which misses that bar, though the sources themselves scatter by 0.1 to 0.3 eV. The shifts of metal–metal bonds in GaSe and InSe had the right sign and were 33% too small, but are too few for a test. No shift at a vacancy or a hydride was checked.", "series": "XPS shifts: added H atoms in amorphous In–Ga–Zn oxide (In:Ga:Zn = 3:2:1)", "cell": {"name": "cell 8, site 129", "atoms_with_no_defect": "In36 Ga24 Zn12 O102", "side_Å": 13.08, "film's_density_g/cm³": 6.15}, "charge": "−1", "hydrogen_is": "a hydroxyl", "atoms_within_4_Å_of_the_defect_or_described_below,_by_their_numbers_in_this_cell,_xyz_in_Å": "H 174: 0.00 0.00 0.00; O 170: -0.45 0.86 -0.13; O 84: 0.95 -1.46 0.47; Zn 60: 1.83 0.25 -1.49; Ga 40: -0.49 1.56 1.73; Ga 52: -2.42 0.42 0.18; O 94: 0.43 -0.61 -2.44; O 146: -2.13 -1.38 -0.40; O 151: -1.58 0.05 2.04; Ga 38: -1.08 -1.49 -1.92; O 81: 1.53 1.67 1.58; In 30: -0.62 -1.73 2.19; In 13: 2.40 -0.35 1.72; Ga 59: 1.30 -2.82 -0.78; O 129: 3.33 -0.08 -0.27; O 92: 1.72 2.31 -1.72; O 152: -2.21 2.32 1.10; O 90: 1.05 -1.05 3.23; O 110: -0.27 -3.16 -1.67; O 105: -3.13 1.03 -1.51; In 7: 1.65 3.43 0.12; O 140: -0.99 3.29 -1.67", "about_this_form": ["A wider search in r²SCAN has since found a lower form at this site and charge.", "Its H is bonded as at charge +1, and metals nearby trap the two further electrons. Except in Ga-rich films with no In, such forms nearly always lie over their site's form at +1 in HSE06, even with the Fermi level at the conduction edge.", "The film doesn't go back once this defect is undone, so its changes include a lasting rearrangement."], "atoms": [{"line": "O 1s of atom 170", "is": "a hydroxyl's O", "neighbours_(and_how_many_O_each_metal_has)": "Ga at 1.99 Å (5 O), Ga at 2.04 Å (6 O); H at 0.984 Å", "from_the_defect_Å": 0.98, "in_the_perfect_film": "Ga at 1.98 Å (5 O), In at 2.10 Å (6 O), Zn at 2.11 Å (4 O), In at 2.11 Å (5 O)", "moved_from_there_Å": 3.22, "initial-state_shift_in_r²SCAN_eV": -0.13, "of_which_the_change_from_the_perfect_film_eV": -0.21, "shift_with_the_hole_eV": {"r²SCAN": 0.42, "LAK": 0.55, "HSE06": 0.39}}, {"line": "In 3d of atom 7", "is": "a metal with a share of the trapped electrons", "neighbours": "O at 2.15, 2.17, 2.29 and 2.44 Å; nearest metal Zn at 2.75 Å", "from_the_defect_Å": 3.81, "in_the_perfect_film": "O at 2.09, 2.09, 2.11, 2.18 and 2.21 Å; nearest metal Zn at 2.94 Å", "moved_from_there_Å": 0.33, "s_electrons_gained_in_r²SCAN": 0.12, "initial-state_shift_in_r²SCAN_eV": 0.63, "of_which_the_change_from_the_perfect_film_eV": 0.45, "shift_with_the_hole_eV": {"r²SCAN": -0.01, "LAK": 0.0, "HSE06": -0.03}}], "other_atoms_within_4_Å": {"columns": "the atom (and its neighbours), its distance from the defect in Å, its initial-state shift in r²SCAN, and the change in that from the perfect film, in eV", "rows": ["O 84 (In2Ga, was In2GaZn) 1.80 -0.30 0.17", "Zn 60 (4 O, was 5 O) 2.37 0.16 0.00", "Ga 40 (5 O) 2.38 -0.01 0.10", "Ga 52 (6 O, was 5 O) 2.46 -0.27 -0.31", "O 94 (Ga2Zn) 2.56 -0.56 -0.03", "O 146 (Ga2Zn, was InGa2Zn) 2.57 -0.24 -0.31", "O 151 (InGa2) 2.58 -0.41 -0.25", "Ga 38 (4 O) 2.66 -0.25 -0.01", "O 81 (In3Ga) 2.76 0.17 0.25", "In 30 (5 O, was 6 O) 2.86 -0.12 0.11", "In 13 (6 O) 2.97 -0.18 0.04", "Ga 59 (4 O) 3.20 -0.18 0.04", "O 129 (In3Zn) 3.34 0.39 0.06", "O 92 (InGaZn2) 3.35 0.35 -0.09", "O 152 (In2Ga2) 3.39 -0.17 -0.02", "O 90 (In3) 3.55 -0.20 0.24", "O 110 (InGa2) 3.59 -0.18 -0.06", "O 105 (Ga2Zn) 3.63 -0.03 -0.33", "O 140 (InGa2) 3.82 -0.24 -0.06"]}, "initial-state_shifts_in_r²SCAN_of_the_cell's_101_O_other_than_a_hydroxyl's": {"mean_change_from_the_perfect_film_of_the_12_within_4_Å_eV": -0.03, "greatest_eV": {"here": 1.28, "at_the_same_sites_in_the_perfect_film": 1.36}, "number_over_+0.8_eV": {"here": 2, "at_the_same_sites_in_the_perfect_film": 2}}, "rough_addition_to_the_shifts_beside_the_defect_if_it_were_alone,_with_no_background_or_free_carriers,_as_a_point_charge_in_the_film's_calculated_static_permittivity_eV": -0.18, "mean_seconds_for_one_hole_on_16_vCPUs,_with_the_last_two_starting_from_r²SCAN's_orbitals": {"the start in PBEsol": 267, "r²SCAN": 428, "LAK": 523, "HSE06": 2768}, "run_times": ["r²SCAN ground state, with core levels and field gradients, in VASP, 2 runs (174 to 175 atoms): 703 to 1,667 s each on 16 vCPUs (Intel Xeon).", "single points with a core hole in r²SCAN, then LAK, then HSE06, in VASP, 2 runs (175 atoms): 3,733 to 4,244 s each on 16 vCPUs (AMD EPYC, Intel Xeon).", "LAK ground state, with core levels and field gradients, in VASP (175 atoms): 774 s on 16 vCPUs (AMD EPYC).", "HSE06 ground state, with core levels and field gradients, in VASP (175 atoms): 3,495 s on 16 vCPUs (Intel Xeon)."]}